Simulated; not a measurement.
{"material": "amorphous SiO₂/largely crystalline HfO₂ with an oxide layer of 75% Yb and 25% In", "family": "dipole layers between amorphous silica and largely crystalline hafnia", "design": {"dopant": "Yb", "codopant": "In", "share": 25}, "added_cations_1e14_per_cm2": {"In": 1.81, "Yb": 5.44}, "method": "Learned potentials made this structure. NEP89 quenched the two films, and PET-MAD relaxed them, and then, with every mass set to 25 u, melted the middle of the stack at 5000 K, held it at 3200 K for 4.5 ps, cooled it to 1400 K in 9 ps and then to 100 K, and relaxed it. r²SCAN in VASP at 420 eV (PAW, Γ point, dipole correction) then relaxed it for up to 12 steps, towards 0.12 eV/Å. Atoms tagged 0 stayed where the potentials put them, and those tagged 2 moved as one body. A threshold shift is the vacuum step of a blank, which is the same stack with a layer of HfO₂, less this stack's. The learned potential is poor for open 4f shells, so it melted Lu in place of Yb, and only the DFT relaxation tells the two apart. There Yb is trivalent, with its 4f electrons held in the core, so their levels are left out of the gap. Our DFT code has no PAW file of Eu, Gd or Yb with 4f in the core, so VASP calculated these cells. The undoped ones are our DFT code's.", "check_against_measurements": "This method missed its check: for six elements, differences between mean shifts were 0.32 V off, where 0.25 was allowed and predicting no change gives 0.44. That supports a large change's direction, and not its size. The other quantities are unchecked. No measured shift was compared for In. No measured shift was compared for Yb.", "limits": "There is no silicon channel, gate metal or fixed charge, and the layer was put at the interface by hand. The potentials have no explicit long-range electrostatics. PET-MAD's energies favour large dipoles more than r²SCAN's do, so it probably exaggerates differences between layers. The slab's free faces can set its gap. The melt's height is fixed by an assumed volume for each oxide, which the added thickness mostly repeats.", "note": "This is one small glass. Its step scatters from glass to glass by 0.6 to 1.2 V, depending on the layer, so only the mean of many is a prediction. A state's shares are of its weight inside VASP's PAW spheres, and another division would give other shares.", "zero_of_the_shifts": "The blank only adds HfO₂ to HfO₂, which should shift nothing, yet its vacuum step lies 0.26 ± 0.05 V from that of the stack with no layer, for an unknown cause. So the zero of these shifts is unsure by about that much, and those from the blank were mostly more negative than the measured ones. This layer's mean shift is negative from the blank and positive from the stack with no layer, so the calculation doesn't show which way it moves a threshold.", "threshold_shift_of_all_cells_V": {"mean": -0.165, "standard_error": 0.072, "cells": 125, "mean_from_the_stack_with_no_layer": 0.103}, "r2SCAN": {"vacuum_step_hafnia_less_silica_eV": -2.576, "slab_gap_eV": 3.445, "highest_filled_state_shares": {"Si": 0.01, "O": 0.95, "Hf": 0.0, "In": 0.0, "Yb": 0.03}, "lowest_empty_state_shares": {"Si": 0.01, "O": 0.41, "Hf": 0.12, "In": 0.4, "Yb": 0.06}, "threshold_shift_V": 1.157, "largest_force_left_eV_per_angstrom": 0.238, "dopants": {"In": {"effective_coordination_number": 4.91, "oxygen_bond_angstrom": 2.152, "share_of_its_oxygens_on_Si": 0.55, "share_of_its_oxygens_on_Hf": 0.82}, "Yb": {"effective_coordination_number": 4.9, "oxygen_bond_angstrom": 2.183, "share_of_its_oxygens_on_Si": 0.46, "share_of_its_oxygens_on_Hf": 0.65}}, "Si_O_Si_bridges": 39, "oxygens_on_one_Si": 18, "O_O_bonds": 0}, "structure_from_the_learned_potentials": {"cell_angstrom": [10.5, 10.5, 29.0], "elements": "Si O O Si Si Si Si O O Si Si O Si O O O O O O Si O O Si O O O O Si O Si O Si O O O O O O Si O O O Si O Si O Si Si O Si O Si Si O O Si O O O O O O O Si O Si O O O O O O O O O Hf Hf Hf O O O Hf O Hf O Hf O Hf Hf Hf O O O Hf O O Hf Hf O O Hf Hf O O O Hf O O Hf O O Hf O O O O O Hf Hf O O Hf O O Hf O O Hf Hf O O O O O O O O O O O Hf O O O O In O Yb O O O O O Yb O Yb O O Yb O O Yb Yb In", "tags": "00011000001101010111011001100101111101110100111110001101111001001010101012121222221222212211211211212121112211121121212211221222211121121121112211111111111111111111", "positions_angstrom": [[0.76, 0.581, 5.92], [4.452, 4.374, 8.086], [8.65, 3.185, 6.81], [5.76, 1.125, 15.047], [9.103, 4.231, 10.553], [4.683, 7.5, 6.62], [5.706, 1.906, 6.013], [0.191, 9.733, 6.627], [2.17, 0.05, 5.268], [8.631, 1.666, 6.22], [5.992, 6.925, 10.527], [4.391, 7.199, 10.387], [9.533, 9.768, 7.77], [7.733, 4.597, 16.71], [4.379, 6.017, 6.007], [7.75, 3.421, 10.637], [1.183, 1.844, 6.846], [2.179, 8.6, 9.828], [10.069, 3.395, 11.636], [9.048, 5.49, 16.362], [5.341, 3.475, 5.748], [5.752, 10.076, 9.264], [4.954, 4.266, 11.739], [3.704, 10.429, 7.523], [3.813, 7.754, 7.976], [5.142, 0.056, 11.721], [9.028, 5.749, 11.19], [9.352, 4.511, 7.413], [2.787, 3.875, 6.11], [9.309, 7.93, 14.751], [4.206, 8.718, 5.63], [3.801, 9.185, 14.506], [10.313, 9.732, 9.184], [5.472, 2.7, 11.601], [4.132, 7.657, 13.972], [7.667, 0.236, 11.141], [7.197, 1.58, 5.47], [6.538, 8.31, 11.189], [3.172, 4.454, 9.165], [4.644, 4.388, 13.369], [8.646, 0.603, 7.463], [3.693, 4.273, 10.698], [1.56, 3.396, 7.057], [2.054, 3.38, 8.602], [3.148, 7.396, 9.374], [9.681, 0.364, 17.719], [9.974, 6.738, 12.012], [4.367, 1.447, 11.381], [0.59, 5.85, 12.887], [7.62, 7.162, 7.768], [9.89, 1.242, 5.227], [4.726, 0.668, 8.553], [6.35, 9.902, 10.81], [3.137, 1.638, 12.347], [8.622, 8.436, 7.766], [0.738, 9.179, 10.397], [6.937, 6.732, 9.206], [3.999, 1.439, 9.776], [5.968, 5.514, 11.393], [9.582, 4.357, 9.009], [0.354, 4.46, 6.778], [0.159, 7.773, 11.013], [4.675, 0.869, 5.293], [4.265, 4.461, 6.462], [0.821, 10.306, 11.511], [3.661, 10.243, 5.898], [2.449, 5.928, 9.181], [8.454, 5.859, 7.184], [9.275, 7.637, 13.168], [5.608, 1.663, 7.63], [3.195, 8.706, 16.026], [6.298, 7.531, 6.882], [2.471, 4.747, 19.152], [6.552, 1.532, 23.77], [5.318, 3.301, 18.275], [5.113, 1.53, 22.245], [3.295, 3.701, 15.086], [10.369, 5.026, 22.24], [6.226, 10.279, 21.958], [8.996, 5.024, 23.709], [3.7, 6.786, 21.765], [10.364, 1.53, 22.242], [7.219, 9.821, 18.889], [5.111, 8.532, 22.25], [3.698, 10.284, 21.762], [7.699, 10.279, 23.343], [8.958, 3.27, 21.757], [6.268, 5.084, 18.175], [7.702, 6.778, 23.343], [7.702, 3.275, 23.341], [4.688, 10.276, 18.082], [9.868, 1.774, 13.891], [3.74, 8.536, 23.722], [3.383, 6.587, 19.541], [4.878, 5.123, 20.111], [8.952, 6.78, 21.758], [5.859, 8.508, 18.224], [9.01, 10.444, 19.537], [1.3, 8.531, 23.77], [7.773, 4.688, 19.445], [2.449, 6.78, 23.347], [9.242, 3.287, 19.651], [6.235, 3.278, 21.949], [1.835, 9.904, 18.591], [7.912, 1.798, 19.398], [3.848, 3.282, 19.655], [0.985, 3.278, 21.95], [6.557, 5.026, 23.77], [1.274, 5.022, 17.436], [4.611, 2.209, 15.424], [8.744, 9.364, 15.053], [2.451, 3.278, 23.344], [6.714, 1.877, 13.956], [1.932, 7.03, 18.105], [0.978, 6.78, 21.957], [4.404, 8.453, 19.938], [0.976, 10.281, 21.956], [8.984, 6.62, 19.594], [2.447, 10.281, 23.346], [8.992, 8.53, 23.713], [0.396, 7.861, 15.35], [10.306, 3.8, 13.631], [3.742, 1.531, 23.719], [3.707, 3.277, 21.761], [1.443, 8.985, 16.875], [6.227, 6.781, 21.959], [1.305, 5.028, 23.77], [10.363, 8.531, 22.242], [5.118, 5.028, 22.246], [2.579, 1.782, 19.303], [9.76, 8.491, 19.951], [10.217, 5.105, 20.194], [8.948, 10.281, 21.756], [4.92, 1.472, 20.162], [4.701, 6.559, 18.037], [6.552, 8.529, 23.773], [2.299, 3.356, 16.814], [4.969, 10.27, 14.602], [1.299, 1.534, 23.771], [5.24, 4.835, 15.999], [3.489, 10.444, 19.627], [7.186, 7.002, 18.768], [3.745, 5.029, 23.715], [8.992, 1.525, 23.716], [1.043, 0.232, 16.008], [4.562, 6.771, 15.844], [2.414, 9.448, 13.725], [1.082, 1.579, 17.825], [0.001, 3.442, 18.08], [8.503, 6.725, 15.477], [6.855, 0.952, 16.265], [10.329, 1.502, 20.127], [9.805, 6.096, 17.71], [6.22, 1.296, 18.309], [10.323, 4.736, 15.659], [1.933, 7.116, 13.999], [1.722, 3.165, 14.041], [2.579, 5.706, 15.54], [9.063, 0.718, 15.67], [5.96, 8.175, 16.357], [8.315, 4.097, 13.718], [1.443, 0.823, 13.17], [7.978, 2.025, 12.129], [6.533, 4.015, 14.617]]}, "structure_after_r2SCAN": {"cell_angstrom": [10.5, 10.5, 29.0], "elements": "Si O O Si Si Si Si O O Si Si O Si O O O O O O Si O O Si O O O O Si O Si O Si O O O O O O Si O O O Si O Si O Si Si O Si O Si Si O O Si O O O O O O O Si O Si O O O O O O O O O Hf Hf Hf O O O Hf O Hf O Hf O Hf Hf Hf O O O Hf O O Hf Hf O O Hf Hf O O O Hf O O Hf O O Hf O O O O O Hf Hf O O Hf O O Hf O O Hf Hf O O O O O O O O O O O Hf O O O O In O Yb O O O O O Yb O Yb O O Yb O O Yb Yb In", "tags": "00011000001101010111011001100101111101110100111110001101111001001010101012121222221222212211211211212121112211121121212211221222211121121121112211111111111111111111", "positions_angstrom": [[0.76, 0.581, 5.92], [4.452, 4.374, 8.086], [8.65, 3.185, 6.81], [5.655, 1.039, 14.832], [8.994, 4.222, 10.481], [4.683, 7.5, 6.62], [5.706, 1.906, 6.013], [0.191, 9.733, 6.627], [2.17, 0.05, 5.268], [8.631, 1.666, 6.22], [5.985, 6.914, 10.508], [4.385, 7.183, 10.371], [9.533, 9.768, 7.77], [7.678, 4.555, 16.471], [4.379, 6.017, 6.007], [7.66, 3.382, 10.53], [1.183, 1.844, 6.846], [2.197, 8.629, 9.84], [9.974, 3.384, 11.534], [8.956, 5.497, 16.114], [5.341, 3.475, 5.748], [5.734, 10.051, 9.245], [4.943, 4.258, 11.668], [3.704, 10.429, 7.523], [3.813, 7.754, 7.976], [5.16, 0.043, 11.705], [8.91, 5.754, 11.067], [9.352, 4.511, 7.413], [2.787, 3.875, 6.11], [9.157, 7.962, 14.526], [4.206, 8.718, 5.63], [3.695, 9.108, 14.239], [10.312, 9.735, 9.178], [5.454, 2.683, 11.628], [4.065, 7.597, 13.689], [7.684, 0.178, 11.055], [7.197, 1.58, 5.47], [6.524, 8.291, 11.185], [3.159, 4.467, 9.139], [4.563, 4.42, 13.281], [8.646, 0.603, 7.463], [3.671, 4.257, 10.668], [1.56, 3.396, 7.057], [2.054, 3.38, 8.602], [3.14, 7.407, 9.365], [9.764, 0.128, 17.268], [9.879, 6.721, 11.87], [4.357, 1.422, 11.385], [0.447, 5.804, 12.77], [7.62, 7.162, 7.768], [9.89, 1.242, 5.227], [4.726, 0.668, 8.553], [6.341, 9.869, 10.772], [3.147, 1.59, 12.39], [8.622, 8.436, 7.766], [0.738, 9.19, 10.382], [6.933, 6.726, 9.196], [3.992, 1.428, 9.785], [5.965, 5.496, 11.361], [9.582, 4.357, 9.009], [0.354, 4.46, 6.778], [0.201, 7.746, 10.971], [4.675, 0.869, 5.293], [4.265, 4.461, 6.462], [0.746, 10.316, 11.503], [3.661, 10.243, 5.898], [2.429, 5.94, 9.18], [8.454, 5.859, 7.184], [9.114, 7.625, 12.963], [5.608, 1.663, 7.63], [3.052, 8.581, 15.733], [6.298, 7.531, 6.882], [2.358, 4.753, 18.877], [6.391, 1.492, 23.41], [5.227, 3.262, 18.01], [4.953, 1.491, 21.884], [3.226, 3.696, 14.852], [10.208, 4.986, 21.88], [6.065, 10.24, 21.597], [8.836, 4.985, 23.348], [3.539, 6.746, 21.404], [10.203, 1.491, 21.881], [7.154, 9.793, 18.627], [4.951, 8.492, 21.89], [3.537, 10.244, 21.402], [7.538, 10.24, 22.982], [8.798, 3.231, 21.396], [6.137, 5.069, 17.913], [7.541, 6.739, 22.982], [7.542, 3.236, 22.98], [4.574, 10.218, 17.791], [9.787, 1.766, 13.773], [3.58, 8.496, 23.362], [3.268, 6.583, 19.214], [4.761, 5.089, 19.776], [8.791, 6.741, 21.397], [5.777, 8.494, 17.939], [8.995, 10.383, 19.115], [1.139, 8.491, 23.409], [7.683, 4.658, 19.142], [2.288, 6.741, 22.986], [9.17, 3.271, 19.282], [6.074, 3.239, 21.589], [1.734, 9.871, 18.294], [7.968, 1.762, 18.762], [3.695, 3.271, 19.297], [0.825, 3.239, 21.589], [6.397, 4.987, 23.41], [1.216, 5.06, 17.135], [4.626, 2.256, 15.13], [8.586, 9.409, 14.77], [2.29, 3.239, 22.983], [6.825, 1.682, 13.872], [1.833, 6.992, 17.807], [0.818, 6.741, 21.596], [4.317, 8.432, 19.657], [0.816, 10.242, 21.596], [8.858, 6.583, 19.277], [2.286, 10.242, 22.986], [8.832, 8.491, 23.352], [0.249, 7.922, 15.096], [10.228, 3.8, 13.494], [3.581, 1.491, 23.358], [3.546, 3.237, 21.4], [1.304, 9.079, 16.544], [6.066, 6.742, 21.598], [1.145, 4.988, 23.409], [10.202, 8.492, 21.882], [4.957, 4.988, 21.885], [2.472, 1.742, 18.984], [9.673, 8.452, 19.627], [10.109, 5.072, 19.857], [8.788, 10.242, 21.395], [4.774, 1.439, 19.845], [4.601, 6.581, 17.752], [6.392, 8.49, 23.412], [2.307, 3.358, 16.621], [4.802, 10.239, 14.409], [1.139, 1.494, 23.41], [5.194, 4.835, 15.865], [3.357, 10.398, 19.302], [7.072, 6.964, 18.467], [3.585, 4.99, 23.354], [8.831, 1.486, 23.355], [1.317, 0.319, 15.638], [4.523, 6.753, 15.55], [2.311, 9.34, 13.451], [1.061, 1.602, 17.451], [-0.071, 3.413, 17.73], [8.381, 6.751, 15.279], [6.64, 0.798, 16.117], [10.213, 1.462, 19.778], [9.725, 6.098, 17.449], [6.084, 1.26, 18.104], [10.256, 4.784, 15.414], [1.819, 7.119, 13.781], [1.622, 3.146, 13.905], [2.49, 5.659, 15.297], [8.713, 0.771, 15.39], [5.912, 8.169, 16.086], [8.236, 4.035, 13.577], [1.388, 0.806, 13.181], [8.002, 1.97, 11.989], [6.455, 3.935, 14.48]]}, "run_times": ["melt and quench of 2 cells with the learned potential PET-MAD, 64 runs (164 atoms): 4,088 to 6,541 s each on 4 vCPUs (AMD EPYC).", "r²SCAN relaxation in VASP, 127 runs (164 atoms): 902 to 9,894 s each on 16 vCPUs (AMD EPYC, Intel Xeon).", "HSE06 single point in VASP, 4 runs (164 atoms): 1,234 to 2,274 s each on 16 vCPUs (AMD EPYC).", "r²SCAN relaxation in VASP, with no result as it passed its time limit: 24,004 s on 16 vCPUs (AMD EPYC)."]}